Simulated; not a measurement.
{"formula": "CaLa2Cu2O7", "space_group": "I4/mmm", "property": "refractive index and optical absorption", "method": {"name": "r²SCAN by independent particles, moved to HSE06's gap, without excitons, local fields, phonons or spin–orbit coupling", "program": "dft", "known_error": "We have no test on magnets, and in our tests on 54 other crystals with direct gaps over 1.2 eV, it missed the refractive index measured below the gap by 3% on average."}, "notes": ["HSE06 can hold up moments and open a false gap in a compound of more than divalent copper that is really a metal.", "The onsets share the error of HSE06's gap. In our tests on nine magnetic oxides of copper, HSE06's gap was always wider than the measured one, by 1.4 eV on average.", "The remaining notes are on the crystal's structure and ground state.", "r²SCAN can choose the wrong magnetic order, or give one to a crystal that really has none."], "caution": "Some of these results are doubtful; see the notes after them.", "structure": {"cell": {"a": 3.813, "c": 20.207}, "sites": [["Ca", "2a", 0, 0, 0], ["La", "4e", 0, 0, 0.1781], ["Cu", "4e", 0, 0, 0.4063], ["O", "2b", 0, 0, 0.5], ["O", "4e", 0, 0, 0.2977], ["O", "8g", 0, 0.5, 0.0979]], "relaxed_in": "r²SCAN", "starting_structure": "a calculated one from the Alexandria database"}, "values": {"refractive_index_at_long_wavelengths": 2.98, "electronic_permittivity": 8.88, "refractive_index_at_589_nm": 4.42, "refractive_index_at_589_nm_by_polarisation": {"across c": 4.75, "along c": 3.66}, "birefringence_at_long_wavelengths": 0.165, "birefringence_at_589_nm": 1.098, "abbe_number": null, "onset_of_direct_absorption_at_1_per_μm_eV": 2.16, "onset_above_band_gap_eV": 0.52, "onset_of_direct_absorption_at_10_per_μm_eV": 2.23, "direct_absorption_at_589_nm_per_μm": 0, "efficiency_of_an_ideal_solar_cell_0.5_μm_thick_by_direct_absorption_percent": 13.8}, "ground_state": {"method": "r²SCAN", "program": "dft", "energy_above_hull_meV_per_atom": 70, "magnetic_order": "antiferromagnetic"}, "notes_on_the_results": {"notes": ["Every transition is moved up by 1.35 eV, which makes the least direct gap 2.15 eV, as in HSE06. The band gap in HSE06 is 1.64 eV, and without phonons nothing is absorbed between the two.", "The transition across r²SCAN's least direct gap is forbidden or nearly so: its Kane energy 2|p|²/m is under 0.01 eV. The first transition at that point whose mean Kane energy is 1 eV or more lies 0.27 eV higher. But absorption is strong just above that gap, so the transition across the least direct gap doesn't describe the edge.", "Some polarisation reaches 1 per μm at 2.15 eV, and at 2.24 eV all of them do, a spread of 0.09 eV. By axis, it is first reached at 2.16 eV across c and 2.24 eV along c.", "Up to 9 eV, the mean ε₂, smoothed by 0.1 eV, has a peak of 24 at 2.4 eV.", "The mean index doesn't rise from 656 nm to 486, where it is 3.79 and 3.06, so it has no Abbe number.", "Sunlight (AM1.5G) offers 24.4 mA/cm² above the band gap of 1.64 eV, of which a film 500 nm thick on a mirror, with no reflection at its front, absorbs 11.3 by direct transitions. With only the radiative loss of a perfect absorber with that gap, a film's efficiency would be 13.8%. With so indirect a gap a real film also absorbs with a phonon's help, as silicon does, and could be far more efficient. That is as uncertain as the absorption near the edge.", "The shift exceeds the gap that it corrects, so the strength of the absorption near the edge is uncertain. Where that absorption is strong, the index is uncertain too, even at long wavelengths. In a magnet one shift for all transitions is crude, and those within an ion's own shell, which colour many such crystals, are missing. r²SCAN misplaces the f levels of La, so the transitions from or to them are unreliable.", "The order of its spins splits polarisations that the given structure makes alike, so the spread of the onsets is unsure, and the birefringence may owe something to that order.", "The remaining notes are on the crystal's structure and ground state.", "Without a U, the gap in r²SCAN of a compound with moments on an open d shell can be several times too narrow."]}, "run_times": {"this_property": ["HSE06 single point with band energies (24 atoms, 36 k-points, bands at 8 k-points, spin-polarised): 73 s on 16 vCPUs (AMD EPYC).", "r²SCAN single point with independent-particle optics (24 atoms, 189 k-points, 237 bands, k·p interpolation between the k-points, spin-polarised): 97 s on 16 vCPUs (AMD EPYC).", "r²SCAN single point with independent-particle optics (24 atoms, 189 k-points, 1 k-point for the optics, 89 empty bands, spin-polarised): 44 s on 16 vCPUs (AMD EPYC).", "Together these used 57 vCPU-minutes."]}}